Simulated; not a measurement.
{"formula": "CaYGaGe", "space_group": "Amm2", "property": "magnetic ground state among collinear orders", "method": {"name": "r²SCAN", "program": "dft", "known_error": "On metals with no moment on V to Ni or in an f shell in our tests, it told rightly whether a magnet has a net moment or is an antiferromagnet in 4 of 7, gave moments to 7 of 18 that have no magnetic order, and made weak magnets' moments several times too large. Its competing phases and elements may have used any of our builds. Put on one zero, their energies agreed within 0.13 meV per atom in nine of ten, but about one magnetic run in fifty ended in another state."}, "notes": ["The moments are spins alone, and a site's is that within a sphere whose radius is about 0.4 of its atom's shortest bond.", "The polarisation is averaged over about 0.1 eV."], "caution": "Some of these results are doubtful; see the notes after them.", "structure": {"cell": {"a": 4.039, "b": 4.398, "c": 10.843}, "sites": [["Ca", "2a", 0, 0, 0], ["Y", "2b", 0.5, 0, 0.277], ["Ga", "2b", 0.5, 0, 0.5661], ["Ge", "2a", 0, 0, 0.7178]], "relaxed_in": "r²SCAN", "starting_structure": "a calculated one from the Alexandria database"}, "values": {"magnetic_order": "ferromagnetic", "kind_of_order_is_decided_in_this_method": false, "net_moment_μB_per_formula_unit": 0.25, "magnetisation_T": 0.03, "site_moments_μB": {"Y": 0.06}, "spin_polarisation_at_fermi_level_percent": 27, "list_of_orders": [{"order": "parallel spins", "energy_meV_per_magnetic_atom": 0}, {"order": "no moments", "energy_meV_per_magnetic_atom": 2.5}]}, "ground_state": {"method": "r²SCAN", "program": "dft", "energy_above_hull_meV_per_atom": 42}, "notes_on_the_results": {"notes": ["By their coarse meshes of k-points, the list's energies can be several meV off.", "The magnetic order is undecided, since the lowest states are too close to rank with confidence. The values are for one of them. DFT often gives a metal weak moments that the real one lacks, so this one's may not be real.", "This is the lowest state found from six collinear starts. The list's distances and energies, per Y, are from rougher runs with fewer k-points, on the structure relaxed from parallel spins. With the two compared states relaxed and with the full k-points, the best other state lies 3.5 meV per Y higher. Most of the moment lies outside the spheres of the atoms that count as magnetic, so these energies aren't couplings between those atoms' spins."]}}